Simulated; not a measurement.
{"formula": "Zr3NiRhPdAl3", "space_group": "P-6", "property": "phonon-limited electrical resistivity", "method": {"name": "Harmonic phonons and their coupling to the electrons by linear response in r²SCAN, without spin–orbit coupling, and then the Boltzmann equation, whose result our own script scales to the converged plasma energy", "program": "dft", "known_error": "In our tests it gave 0.35 to 1.6 times the measured resistivities of 37 compounds, and typically 0.85 times."}, "notes": ["Ni and Pd are ordered here on sites with like surroundings, over which a real sample may mix them at random. The resistivity is the ordered model's. Scattering by disorder is left out, and can far outweigh the phonons', so the disordered alloy's may be many times higher.", "The mesh of phonons stands for a supercell 14 Å wide. The electrons' smearing of 0.4 eV, with which the phonons were calculated, can hide a weak charge-density wave. For the sums over the Fermi surface, the phonons and their coupling were interpolated onto a much denser mesh.", "The resistivity that is given without an axis is the inverse of the conductivity's mean over directions, the mean free path is a mean too, and the plasma energy a root mean square.", "In our tests on 20 superconductors, λ in r²SCAN was typically 1.5 times the value inferred from experiment."], "values": {"resistivity_300K_microohm_cm": 44, "resistivity_by_axis_300K_microohm_cm": {"a": 200, "c": 17}, "resistivity_rise_300K_percent_per_K": 0.36, "resistivity_77K_microohm_cm": 7.7, "resistivity_of_8nm_wire_along_best_of_three_axes_300K_microohm_cm": 23, "current_weighted_mean_free_path_300K_nm": 8.4, "drude_lifetime_300K_fs": 13, "electronic_thermal_conductivity_by_wiedemann_franz_300K_W_per_m_K": 17, "plasma_energy_eV": 3.0, "plasma_energy_by_axis_eV": {"a": 1.3, "c": 4.8}, "root_mean_square_fermi_speed_1e6_m_per_s": 0.39, "states_of_both_spins_at_fermi_level_per_eV_per_atom": 0.37, "electron_phonon_coupling_lambda": 0.32, "transport_electron_phonon_coupling": 0.37, "phonon_energy_below_which_half_of_the_transport_coupling_lies_meV": 15, "phonon_energy_below_which_half_of_the_resistivity_at_77K_lies_meV": 10}, "structure": {"cell": {"a": 7.152, "c": 3.432}, "sites": [["Zr", "3j", 0.0091, 0.4053, 0], ["Ni", "1a", 0, 0, 0], ["Rh", "1d", "1/3", "2/3", 0.5], ["Pd", "1f", "2/3", "1/3", 0.5], ["Al", "3k", 0.2468, 0.2442, 0.5]], "relaxed_in": "r²SCAN", "starting_structure": "a calculated one from the Open Quantum Materials Database"}, "ground_state": {"method": "r²SCAN", "program": "dft", "energy_above_hull_meV_per_atom": 0, "magnetic_order": "none"}, "notes_on_the_results": {"notes": ["In μΩ cm, the resistivity is 1207 times the transport coupling, λ_tr, over the square of the plasma energy in eV, times 0.96 for how fully 300 K excites the phonons, and times 0.88 for the rest: the current favours the states that scatter least, and the bands change within kT of the Fermi level. The rise with temperature and the value at 77 K are by Ziman's formula, which at 77 K lay 10 to 80% above the full Boltzmann equation in our tests.", "The wire is a square one along c, the best of three directions at right angles, whose walls scatter every electron diffusely. Wires in other directions may differ: in our two tests on cubic metals, they gave up to 7% more in NiAl, and about twice as much in ReO₃.", "The mean free path isn't scaled to the converged plasma energy, and its convergence with the mesh for the Fermi surface wasn't checked. With an eighth of the points on the mesh for the Fermi surface, the resistivity comes out 2% higher, and the wire's differs by 1%. The density of states on the mesh for the Fermi surface is 10% below the converged one, so λ is probably about as much too low. The figure that is given for the states at the Fermi level is the converged one, and not the mesh's. There were 2 runs, in which the phonons' mesh, the k-points and the Fermi surface's mesh stood for supercells of the following widths. At 14, 28 and 83 Å, the Fermi surface wasn't well resolved, and λ was 0.31. The run at 14, 28 and 110 Å gave this result. The phonons' own mesh wasn't refined."]}, "run_times": {"this_property": ["r²SCAN single point, 2 runs (9 atoms): 5 s (112 k-points) and 11 s (686 k-points) on 4 vCPUs (AMD EPYC).", "r²SCAN relaxation (9 atoms, 297 k-points, 4 steps): 6 s on 16 vCPUs (AMD EPYC).", "r²SCAN DFPT electron–phonon coupling with its ground state, Boltzmann resistivity and Eliashberg equations, 2 runs (9 atoms, 128 k-points, 16-point q-mesh): 7.4 min (3,456-point fine k- and q-mesh) and 11 min (8,192-point fine k- and q-mesh) on 60 vCPUs (Intel Xeon).", "Together these used 19 vCPU-hours."]}}